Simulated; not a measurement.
{"formula": "NiCoFeF6", "space_group": "P4_2nm", "property": "effective masses", "method": {"name": "r²SCAN+U without spin–orbit coupling or phonons, as the bare bands' conductivity masses, averaged over each edge's carriers at 300 K", "program": "The DFT code and BoltzTraP2 26.3.1"}, "notes": ["A carrier's mass is the harmonic mean over directions.", "The distance to the next band is the least at one k-point, among the states within 0.1 eV of the edge.", "The moments are held in their order, which a real crystal may have lost at 300 K. Another order, even of nearly the same energy, can halve or double a heavy mass.", "Values are capped at 50 mₑ. A heavier mass is only rough, and the interpolation's noise can make it far too light.", "These masses can depend strongly on the U, and with the same U two codes differed by a quarter in one of our tests. Real carriers in such a crystal may hop as small polarons, which are left out.", "The remaining notes are on the crystal's structure and ground state.", "In our tests on five chlorides and bromides, the gap in r²SCAN with a U was up to 1.5 eV too narrow. We have tested no fluoride, whose gap may be several eV too narrow.", "r²SCAN+U can choose the wrong magnetic order, or give one to a crystal that really has none."], "caution": "Some of these results are doubtful; see the notes after them.", "values": {"electron_mass_mₑ": "over 50", "electron_masses_by_direction_mₑ": {"in the ab plane": "over 50", "along c": "over 50"}, "electron_density_of_states_mass_mₑ": 41, "effective_density_of_conduction_states_at_300_K_per_cm3": 6.7e+21, "conduction_bottom_at": "X", "distance_to_the_next_conduction_band_of_its_spin_eV": 0.2, "hole_mass_mₑ": "over 50", "hole_masses_by_direction_mₑ": {"in the ab plane": "over 50", "along c": "over 50"}, "hole_density_of_states_mass_mₑ": 26, "effective_density_of_valence_states_at_300_K_per_cm3": 3.3e+21, "valence_top_at": "M", "distance_to_the_next_valence_band_of_its_spin_eV": 1.2}, "structure": {"cell": {"a": 4.689, "c": 9.555}, "sites": [["Ni", "2a", 0, 0, 0], ["Co", "2a", 0, 0, 0.334], ["Fe", "2a", 0, 0, 0.6667], ["F", "4c", 0.1951, 0.1951, 0.1642], ["F", "4c", 0.1971, 0.1971, 0.839], ["F", "4c", 0.2001, 0.2001, 0.4974]], "relaxed_in": "r²SCAN+U (U = 2.4 eV on Ni, 2.3 eV on Co and 2.5 eV on Fe)", "starting_structure": "a calculated one from the Alexandria database"}, "ground_state": {"method": "r²SCAN+U", "program": "dft", "energy_above_hull_meV_per_atom": 3, "magnetic_order": "antiferromagnetic"}, "notes_on_the_results": {"notes": ["The conduction band comes within 0.02 eV of its bottom at M too.", "Electrons, whose edge lies at X: 150 mₑ in the ab plane and over 100000 along c, with a harmonic mean of 230. Their band comes within 0.02 eV of that edge at M, where the gap counts as direct. Their density-of-states mass, with all bands and valleys, is 41.4 mₑ. At the edge's own wavevector, the next band of its spin lies 0.27 eV higher. Among the states within 0.1 eV of the edge, that vertical distance falls to about 0.20 eV.", "Holes, whose edge lies at M: 72 mₑ in the ab plane and 5300 along c, with a harmonic mean of 110. Their density-of-states mass, with all bands and valleys, is 25.8 mₑ. At the edge's own wavevector, the next band of its spin lies 1.30 eV lower. Among the states within 0.1 eV of the edge, that vertical distance falls to about 1.20 eV."], "on_the_method": {"known_error": "We have no test on magnets or on bands as narrow as its electrons' and holes', whose masses depend strongly on the functional and the U, and whose real carriers often hop as small polarons."}}, "run_times": {"this_property": ["r²SCAN+U single point with band energies, 5 runs (18 atoms, 192 k-points, spin-polarised): from 27 s (bands at 1 k-point) to 97 s (bands at 320 k-points) on 16 vCPUs (AMD EPYC), summing to 4.9 min.", "BoltzTraP2, band interpolation and Boltzmann transport (18 atoms, 10 bands, 85 irreducible k-points): 5 s on 4 vCPUs (AMD EPYC).", "Together these used 78 vCPU-minutes."]}}